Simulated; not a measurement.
{"formula": "La3Ag2Zn2", "space_group": "Immm", "property": "relaxed structure and formation energy", "method": {"name": "r²SCAN", "program": "dft", "known_error": "On alloys and other crystals with few anions or none in our tests, it missed measured formation enthalpies by 0.05 eV per atom and volumes by 1.5% on average. Its competing phases and elements may have used any of our builds. Put on one zero, their energies agreed within 0.13 meV per atom in nine of ten, but about one magnetic run in fifty ended in another state."}, "notes": ["The hull is built from a list of measured and predicted phases of these elements, in the same method. Most of those were relaxed by a learned potential and then loosely by DFT, which in a few left the potential's cell as it was.", "In our tests the cohesive energies of 22 transition metals missed by 0.4 eV per atom on average, and a compound carries its elements' errors in proportion.", "The states at the Fermi level are averaged over about 0.1 eV.", "A label such as La1 counts that element's sites, in the structure's order.", "The formation energy is relative to double hcp La, fcc Ag and hcp Zn.", "Our list of phases has no other structure of this formula, so none was compared."], "structure": {"cell": {"a": 3.75, "b": 4.751, "c": 20.348}, "sites": [["La", "2a", 0, 0, 0], ["La", "4j", 0.5, 0, 0.3134], ["Ag", "4j", 0.5, 0, 0.134], ["Zn", "4i", 0, 0, 0.4371]], "relaxed_in": "r²SCAN", "before_relaxation": {"source": "a calculated one from the Alexandria database", "space_group": "Immm", "cell": {"a": 3.707, "b": 4.779, "c": 20.483}, "sites": [["La", "2a", 0, 0, 0], ["La", "4j", 0.5, 0, 0.3104], ["Ag", "4j", 0.5, 0, 0.1353], ["Zn", "4i", 0, 0, 0.4363]]}}, "values": {"formation_energy_eV_per_atom": -0.302, "energy_above_hull_meV_per_atom": 23, "cohesive_energy_eV_per_atom": 3.23, "band_gap_eV": 0.0, "states_at_fermi_level_per_eV_per_atom": 0.75, "unenhanced_sommerfeld_coefficient_mJ_per_K2_per_mol_of_atoms": 1.77, "density_g_per_cm3": 6.99, "volume_Å3_per_atom": 25.89, "magnetic_order": "none", "dimensions_of_bonding": 3, "is_polar": false, "nearest_neighbours_Å": {"Zn–Zn": 2.56, "Ag–Zn": 2.78, "La–Zn": 3.14}, "neighbours": {"La1": "8 Zn at 3.29 Å, 4 Ag at 3.31 Å and 2 La at 3.75 Å", "La2": "2 Zn at 3.14 Å, 5 Ag (4 at 3.21 and 1 at 3.65 Å) and 6 La (2 at 3.75 and 4 at 3.98 Å)", "Ag": "2 Zn at 2.78 Å (117° apart) and 7 La (4 at 3.21, 2 at 3.31 and 1 at 3.65 Å)", "Zn": "1 Zn at 2.56 Å, 2 Ag at 2.78 Å and 6 La (2 at 3.14 and 4 at 3.29 Å)"}, "shortest_distances_of_other_pairs_Å": {"Ag–Ag": 3.75}, "lowest_mixture_of_other_formulas": [{"formula": "LaAg", "space_group": "Pnma", "share_of_atoms": 0.571, "formation_energy_eV_per_atom": -0.268, "structure_is_by_analogy": true}, {"formula": "LaZn2", "space_group": "Imma", "share_of_atoms": 0.429, "formation_energy_eV_per_atom": -0.4, "structure_is_from": "the Materials Project"}], "energy_above_that_mixture_meV_per_atom": 23}, "notes_on_the_results": {"notes": ["DFT reaches this structure both by itself and after a learned potential has taken the relaxation's first steps. No distortion of lower symmetry was looked for, except any that an order of spins or orbitals brings, so the crystal may be unstable against one.", "The relaxed crystal is itself among the listed phases, one from Alexandria.", "No lower state came from starting with parallel or opposed spins. The first, coarse run had moments, which died in the relaxation."]}, "run_times": {"relaxation_and_ground_state": ["The learned potential PET-MAD, first guess at the structure, which DFT may not use (7 atoms): 15 s on 4 vCPUs (AMD EPYC).", "r²SCAN single point, 10 runs (7 atoms): from 10 s (200 k-points, light settings) to 29 s (240 k-points, spin-polarised, light settings) on 4 vCPUs (AMD EPYC), summing to 3.2 min.", "r²SCAN single point, 4 runs (14 atoms, spin-polarised, light settings): from 17 s (100 k-points) to 23 s (120 k-points) on 16 vCPUs (AMD EPYC), summing to 83 s.", "r²SCAN relaxation, 3 runs (7 atoms, 200 k-points, spin-polarised): from 15 s (2 steps) to 29 s (6 steps) on 16 vCPUs (AMD EPYC), summing to 61 s.", "r²SCAN relaxation, 2 runs (7 atoms, 80 k-points, spin-polarised): 27 s (4 steps) and 35 s (5 steps) on 4 vCPUs (AMD EPYC).", "r²SCAN single point with band energies (7 atoms, 336 k-points, bands at 239 k-points): 11 s on 16 vCPUs (AMD EPYC).", "Together these used 59 vCPU-minutes."]}}